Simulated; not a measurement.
{"formula": "Ca2Mn(PO4)2·2H2O", "space_group": "P-1", "property": "orbital make-up of the electronic states", "method": {"name": "r²SCAN+U (U = 1.7 eV on Mn), with Löwdin's projections of the states", "program": "our DFT code", "known_error": "In our tests on eleven compounds of Cr to Ni, VASP's U, which acts on other orbitals than our DFT code's, gave the d states 1 to 9 points more of the valence edge, in one made the lowest empty state another band's, and moved the d states' centre up by up to 0.4 eV and the anion's p down by up to 0.6 in the five where those were compared, while another choice of orbitals often changes a share by 10 to 60% of itself."}, "notes": ["Our DFT code projects the states on free atoms' orbitals, made orthogonal by Löwdin's method, and our own script averages over energy, so counts and shares are approximate.", "A shell's centre is the mean energy of the middle 80% of its filled states, over all its element's atoms, and its marks are the means around their 10% and 90% points. Its count includes its share of the bonds, so a formally empty shell has one too.", "What a shell has below the lowest energy that is counted, as in the 2s bands of N, O and F, is left out, so its count can be short.", "Energies are from the valence-band top, and states are counted down to −12 eV. A shell may have gaps between its marks, so its centre is a mean and needn't be a level. Weight in a distant band can pull a mark far out, and the centre too.", "The U lowers the filled states of the shell that it acts on and raises the empty ones, so these figures depend on its size.", "The shares of the highest filled and the lowest empty state are means over any states that are degenerate with them. Those within 0.3 eV can differ, since a flatter band nearby can outweigh that state.", "The empty d shell of Ca is projected on for the shares, and not for the counts.", "The d shell of Ca is wide enough to take in part of the neighbours' states, so its weight in the filled states can be too high.", "The remaining notes are on the crystal's structure and ground state.", "In our tests on oxides of divalent Mn or Ni, the gap in r²SCAN with a U was mostly too narrow, by up to 1.8 eV.", "r²SCAN+U can choose the wrong magnetic order, or give one to a crystal that really has none."], "caution": "Some of these results are doubtful; see the notes after them.", "structure": {"cell": {"a": 5.506, "b": 5.793, "c": 6.558, "alpha": 90.2, "beta": 102.48, "gamma": 108.78}, "sites": [["Ca", "2i", 0.3354, 0.602, 0.2327], ["Mn", "1a", 0, 0, 0], ["H", "2i", 0.0801, 0.282, 0.6569], ["H", "2i", 0.1901, 0.929, 0.4361], ["P", "2i", 0.3514, 0.7529, 0.7672], ["O", "2i", 0.0684, 0.8426, 0.302], ["O", "2i", 0.1207, 0.6922, 0.8814], ["O", "2i", 0.3033, 0.5434, 0.5997], ["O", "2i", 0.3851, 0.9967, 0.6721], ["O", "2i", 0.3974, 0.2472, 0.0686]], "relaxed_in": "r²SCAN+U (U = 1.7 eV on Mn)", "starting_structure": "a calculated one from the Materials Project"}, "values": {"filled_shells": {"Mn 3d": {"electrons_per_atom": 5.2, "centre_eV": -1.99, "lower_mark_eV": -4.7, "upper_mark_eV": -0.2}, "H 1s": {"electrons_per_atom": 0.4, "centre_eV": -8.13, "lower_mark_eV": -8.9, "upper_mark_eV": -5.4}, "P 3p": {"electrons_per_atom": 1.0, "centre_eV": -5.77, "lower_mark_eV": -6.6, "upper_mark_eV": -3.8}, "O 2p": {"electrons_per_atom": 5.1, "centre_eV": -3.82, "lower_mark_eV": -7.4, "upper_mark_eV": -1.5}}, "shares_within_0.3_eV_of_the_valence_band_top_percent": {"Mn 3d": 55, "O 2p": 39, "P 3p": 1, "Ca 3d": 1, "the rest": 5}, "shares_within_0.3_eV_of_the_conduction_band_bottom_percent": {"H 1s": 9, "Mn 3d": 7, "O 2p": 3, "Ca 3d": 2, "the rest": 79}, "shares_of_the_highest_filled_state_percent": {"Mn 3d": 54, "O 2p": 40, "P 3p": 1, "the rest": 4}, "shares_of_the_lowest_empty_state_percent": {"H 1s": 9, "Mn 3d": 2, "Ca 3d": 2, "O 2p": 1, "the rest": 86}}, "ground_state": {"method": "r²SCAN+U", "program": "our DFT code", "energy_above_hull_meV_per_atom": 0, "magnetic_order": "antiferromagnetic"}, "notes_on_the_results": {"notes": ["The rest of the states lies in shells that aren't named, such as most elements' outer s, or in no orbital, as between the atoms. At the conduction-band bottom it is so large that the named shells are a poor description. Most metals' empty p shells aren't projected on, so their neighbours' counts and shares take in part of that weight."]}, "run_times": {"this_property": ["Our DFT code, r²SCAN+U single point with density of states, 2 runs (38 atoms, 60 k-points, 540-point k-mesh for the density of states, spin-polarised): 3.1 to 3.7 min each on 16 vCPUs (AMD EPYC).", "Of these, the runs added for the analysis of the shells (methods run: r²SCAN+U) used 59 vCPU-minutes.", "Of these, the runs added for the analysis of the band edges (methods run: r²SCAN+U) used 50 vCPU-minutes.", "A calculation may also rest on runs that weren't added for it."]}}